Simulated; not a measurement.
{"subject": "Diffusion of one Au adatom on Ru(0001) under 1.5% of biaxial tension", "series": ["Adatoms on Ru(0001) under 1.5% of biaxial tension, in which the adatom changes", "Au adatoms on Ru(0001), under strain, in which the biaxial strain changes"], "substrate": "The cell has Ru₆₄ and one adatom, in 10.95 × 10.95 Å at 60°, and is 21.9 Å high. It was cut from the hcp crystal (a = 2.697 Å in r²SCAN+rVV10, and r²SCAN+rVV10's c/a of 1.577), with close-packed rows along x, and its lowest 32 atoms are held. The clean slab was relaxed in each semilocal method, also from one random shake, which found nothing lower by over 0.02 eV. No other reconstruction was tried, whatever the real face does.", "method": {"r²SCAN+rVV10": "Plane-wave PAW in the DFT code, with a cutoff of 450 eV (the middle of a smooth one), 3 × 3 k-points centred on Γ, Gaussian smearing of 0.15 eV extrapolated to zero, and a dipole correction. Sites and saddles were run without spin, unless a test of each found a lower magnetic state. Each site and saddle is converged to 0.03 eV/Å on DFT's own forces, and each saddle's DFT curvature along its path is negative or nearly zero, unless a doubt says otherwise. Forces had an SCF tolerance of 1e-6 eV an atom, which is looser than the default. Each energy had the default, and the program's search for lower electronic states.", "PBEsol": "Converged in the same way at its own lattice constant (-0.2%), with a cutoff of 420 eV. Its points began at r²SCAN+rVV10's, and it had no search of its own for other sites or paths.", "RPBE": "Converged in the same way at its own lattice constant (+1.4%), with a cutoff of 420 eV. Its points began at r²SCAN+rVV10's, and it had no search of its own for other sites or paths.", "search": "The learned potential PET-MAD-S v1.6.0, corrected to this case's 12 r²SCAN+rVV10 points, proposed the structures. From 6 unlike places it found 2 sites and traced 1 path between sites, and 4 exchanges with one surface atom, of which DFT followed the lowest if it came within about 0.6 eV of the hops. Every energy here is DFT's, but which sites a saddle joins, and the stability of each point in other directions, rest on that corrected potential. An exchange that DFT didn't follow can still end far below the adatom's lowest site.", "left_out": "The energies have no zero-point or thermal part, and no spin–orbit coupling. The cell is neutral, and the surface has no defects but those named."}, "known_errors": ["No measurement on a strained, capped, alloyed or partly covered metal was compared. Against 87 measured barriers on flat faces, mostly of metals, r²SCAN+rVV10's median error is 26% (0.08 eV), more often too high than too low, which misses our mark of 20%. Between cases that share an adatom or a substrate and differ by over 0.1 eV, it has the right order in 169 of 186 pairs, with a mean error of 47% of the mean difference. The measurements have errors too, and those of different laboratories sometimes differ severalfold. On the 67 that all three have, the median errors are 25% in r²SCAN+rVV10, 26% in PBEsol and 19% in RPBE.", "Against 26 measured adsorption energies of metal atoms, nearly all on metals, r²SCAN+rVV10's median error is 26% (0.53 eV; always guessing the measured median gives 15%), and it binds too strongly in 21. That misses our mark of 10%.", "A harder search from other starts, begun on another potential, was made for 24 random cases of this sort. It changed none of 31 barriers by over 0.03 eV, and 2 more had a value in only one of the searches. Rearranged structures are only met by chance, and it met one over 0.1 eV below the usual search's lowest in 1 of those cases. In one its lowest site was 1.6 eV (20%) higher.", "In 15 random cases on flat metals, two more layers with a finer k-mesh and more vacuum changed barriers by a mean of 0.01 eV (2% of their mean size) and at most 0.03 eV, and adsorption energies by a mean of 0.04 eV (1% or less of their mean size) and at most 0.14 eV. In 1 case the larger cell gave no barrier. In one more the two cells' lowest sites were unlike structures, 2.8 eV apart.", "In 11 random cases on flat metals, a wider cell changed barriers by a mean of 0.01 eV (3% of their mean size) and at most 0.07 eV, and adsorption energies by a mean of 0.04 eV (1% of their mean size) and at most 0.11 eV. In one more the two cells' lowest sites were unlike structures, 1.1 eV apart."], "meanings": "An adsorption energy is from the clean slab and the free atom, and is negative where the atom binds. A barrier for hopping is the highest saddle on the lowest route that was found from the adatom's lowest site to a copy of it, less that site's energy. A structure counts as rearranged, and not as a site, if an atom of the slab has left its place, or if the adatom lies over 2 Å below where it would touch the slab from above (by covalent radii).", "doubts": ["Some of these results are doubtful; see the notes after them."], "energies_eV": {"barrier for hopping, in the easiest direction": {"r²SCAN+rVV10": 0.117, "PBEsol": 0.123, "RPBE": 0.093}, "adsorption energy": {"r²SCAN+rVV10": -3.801, "PBEsol": -3.721, "RPBE": -2.79}}, "agreement_between_methods": ["The barrier for hopping spans 0.030 eV among these 3 methods, or 27% of their mean size.", "The adsorption energy spans 1.011 eV among these 3 methods, or 29% of their mean size.", "They agree on the sign of each energy that more than one of them gives."], "rates_per_second": {"about": "At 25, 100, 250 and 400 °C, for crossing one copy of that saddle from the site that its barrier counts from, by transition-state theory with no tunnelling or recrossing. Every method takes r²SCAN+rVV10's prefactors, which treat the adatom alone, on a held slab, as a quantum harmonic oscillator. The prefactors haven't been checked against measurements, and an error of 0.1 eV in a barrier changes a rate 49-fold at 25 °C and 5.6-fold at 400 °C.", "hopping, in the easiest direction": {"prefactor": "1.1e12, 1.1e12, 1.1e12, 1.1e12 (from vibrations of 1.4, 1.4 and 3.6 THz at the site, and 1.8 and 3.6 THz across the saddle)", "note": "The barrier is under 3 kT from 100 °C in RPBE, and from 250 °C in r²SCAN+rVV10 and PBEsol. The motion is then no longer by separate hops, and the rate is only a scale.", "r²SCAN+rVV10": "1.1e10, 2.8e10, 7.8e10, 1.4e11", "PBEsol": "8.8e9, 2.3e10, 6.9e10, 1.3e11", "RPBE": "2.8e10, 5.8e10, 1.3e11, 2.1e11", "fastest_over_slowest": "3.2, 2.5, 1.9, 1.7"}}, "routes_in_r²SCAN+rVV10": {"barrier for hopping, in the easiest direction": "Routes of this height span the whole plane. On the corrected potential one of them has 2 moves, of 1.6 and 1.6 Å, and advances by (-2.7, 0.0) Å."}, "sites_and_saddles_in_r²SCAN+rVV10": {"lowest site": {"place": "an hcp hollow (above an atom of the second layer)", "nearest_neighbours_A": "3 Ru at 2.68", "height_over_the_clean_slab's_outermost_atom_A": 2.15, "most_displaced_atom_of_the_slab": "Ru, by 0.03 Å", "adatom's_Bader_charge_e": -0.28, "adatom's_Hirshfeld_moment_muB": 0.0, "change_in_the_work_function_eV": -0.2, "atoms_around_the_adatom_A": "Au 0.00 0.00 0.00; Ru 0.00 1.61 -2.15; Ru 1.39 -0.80 -2.15; Ru -1.39 -0.80 -2.15; Ru 2.75 1.59 -2.15; Ru -2.75 1.59 -2.15; Ru 0.00 -3.18 -2.15; Ru 0.00 0.00 -4.19"}, "saddle of the hop": {"energy_over_the_lowest_site_eV": 0.117, "place": "a bridge", "nearest_neighbours_A": "2 Ru at 2.61", "height_over_the_clean_slab's_outermost_atom_A": 2.18, "most_displaced_atom_of_the_slab": "Ru, by 0.04 Å", "adatom's_Bader_charge_e": -0.28, "adatom's_Hirshfeld_moment_muB": 0.0, "change_in_the_work_function_eV": -0.2, "adatom's_rough_share_of_the_motion_along_the_path": 0.99, "atoms_around_the_adatom_A": "Au 0.00 0.00 0.00; Ru -1.41 0.04 -2.20; Ru 1.41 0.04 -2.20; Ru 0.00 -2.31 -2.17; Ru 0.00 2.39 -2.17; Ru 2.75 -2.34 -2.19; Ru -2.75 -2.34 -2.19"}, "other site 1": {"energy_over_the_lowest_site_eV": 0.028, "place": "an fcc hollow (above no atom of the second layer)", "nearest_neighbours_A": "3 Ru at 2.69", "height_over_the_clean_slab's_outermost_atom_A": 2.17, "most_displaced_atom_of_the_slab": "Ru, by 0.01 Å", "adatom's_Bader_charge_e": -0.28, "adatom's_Hirshfeld_moment_muB": 0.0, "change_in_the_work_function_eV": -0.21, "atoms_around_the_adatom_A": "Au 0.00 0.00 0.00; Ru 1.38 0.80 -2.17; Ru -1.38 0.80 -2.17; Ru 0.00 -1.60 -2.17; Ru 0.00 3.16 -2.17; Ru -2.74 -1.58 -2.17; Ru 2.74 -1.58 -2.17"}}, "clean_surface": {"work_function_eV": {"r²SCAN+rVV10": 5.08, "PBEsol": 5.12, "RPBE": 4.78}, "top_layer's_d_band_centre_from_the_Fermi_level_eV": {"r²SCAN+rVV10": {"Ru": -1.52}}}, "free_atom": {"moment_muB": {"r²SCAN+rVV10": 1.0, "PBEsol": 1.0, "RPBE": 1.0}}, "notes_on_the_results": {"doubts": ["For the lowest site, saddle of the hop and other site 1, the program warned in r²SCAN+rVV10 that it couldn't rule out a lower magnetic state."]}, "run_times": ["r²SCAN+rVV10 relaxation of a bulk metal in the DFT code (2 atoms): 12 s on 8 vCPUs (AMD EPYC).", "r²SCAN+rVV10 relaxation of a clean slab (64 atoms): 827 s on 16 vCPUs (AMD EPYC).", "search for sites and paths on the learned potential PET-MAD-S v1.6.0 (65 atoms): 161 s on 8 vCPUs (Intel Xeon).", "r²SCAN+rVV10 single points that steer the search in the DFT code, 2 runs (65 atoms): 89 to 235 s each on 16 vCPUs (AMD EPYC 9755, Intel Xeon).", "search for sites and paths on the learned potential PET-MAD-S v1.6.0, corrected to the DFT points so far, 2 runs (65 atoms): 141 to 295 s each on 8 vCPUs (AMD EPYC).", "r²SCAN+rVV10 points that settle a minimum, and its search for lower states, in the DFT code, 2 runs (65 atoms): 1,521 to 1,530 s each on 16 vCPUs (Intel Xeon).", "r²SCAN+rVV10 points that settle a saddle, and its search for lower states, in the DFT code (65 atoms): 1,185 s on 16 vCPUs (AMD EPYC).", "r²SCAN+rVV10 single point of a clean slab, with the search for lower states, in the DFT code (64 atoms): 818 s on 16 vCPUs (AMD EPYC).", "r²SCAN+rVV10 states of a free atom in the DFT code (1 atoms): 21 s on 8 vCPUs (AMD EPYC).", "r²SCAN+rVV10 single points for the adatom's vibrations in the DFT code, 2 runs (65 atoms): 312 to 356 s each on 16 vCPUs (AMD EPYC 9755).", "PBEsol relaxation of a bulk metal in the DFT code (2 atoms): 8 s on 8 vCPUs (AMD EPYC).", "PBEsol relaxation of a clean slab, 2 runs (64 atoms): 13 to 172 s each on 16 vCPUs (AMD EPYC).", "PBEsol single point of a clean slab, with the search for lower states, in the DFT code (64 atoms): 170 s on 16 vCPUs (AMD EPYC).", "PBEsol states of a free atom in the DFT code (1 atoms): 10 s on 8 vCPUs (AMD EPYC).", "PBEsol points that settle a minimum, and its search for lower states, in the DFT code, 2 runs (65 atoms): 254 to 268 s each on 16 vCPUs (Intel Xeon).", "PBEsol points that settle a saddle, and its search for lower states, in the DFT code (65 atoms): 257 s on 16 vCPUs (AMD EPYC).", "RPBE relaxation of a bulk metal in the DFT code (2 atoms): 8 s on 8 vCPUs (AMD EPYC).", "RPBE relaxation of a clean slab, 2 runs (64 atoms): 19 to 198 s each on 16 vCPUs (AMD EPYC).", "RPBE single point of a clean slab, with the search for lower states, in the DFT code (64 atoms): 254 s on 16 vCPUs (AMD EPYC).", "RPBE states of a free atom in the DFT code (1 atoms): 9 s on 8 vCPUs (AMD EPYC).", "RPBE points that settle a minimum, and its search for lower states, in the DFT code, 2 runs (65 atoms): 317 to 565 s each on 16 vCPUs (AMD EPYC, Intel Xeon).", "RPBE points that settle a saddle, and its search for lower states, in the DFT code (65 atoms): 341 s on 16 vCPUs (Intel Xeon)."]}